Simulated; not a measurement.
{"formula": "La2MgNi2", "space_group": "P4/mbm", "property": "surface energy and work function", "of": {"face": "(1 1 0)", "termination": "half a plane of Mg, with La at 0.83 Å beneath it as cut"}, "method": {"name": "r²SCAN on a slab", "program": "dft", "known_error": "In our r²SCAN tests, work functions were 0.2 eV too low on average and up to 0.7 (37 faces of 16 crystals), and five elements' mean surface energies within 21% of measurement; compounds' are untested."}, "notes": ["The slab has no spin, so any moment that Ni would take up at the face is left out.", "The surface stress is rough: in our test on one face of a metal, it went from 0.8 to 1.9 N/m with the mesh and the thickness.", "The cut leaves half of one plane on each side, and a face that ends in a whole plane can have very different values.", "The cut breaks 19.1 La–Mg (3.43 Å), 9.5 La–La (3.99 Å), 9.5 La–Ni (2.97 Å) and 9.5 Mg–Ni (3.05 Å) bonds per nm², for the two new faces together.", "The slab is bare and stoichiometric. A learned potential (PET-OMat) chose its cut and starting positions, from which r²SCAN relaxed it. A reconstruction may have been missed, and no other thickness was tried."], "caution": "The crystal's structure or ground state is in some doubt; see the notes after the results.", "structure": {"cell": {"a": 7.632, "c": 3.89}, "sites": [["La", "4g", 0.1732, 0.6732, 0], ["Mg", "2b", 0, 0, 0.5], ["Ni", "4h", 0.3809, 0.8809, 0.5]], "relaxed_in": "r²SCAN", "starting_structure": "a calculated one from the Materials Project", "slab": {"atoms": 30, "thickness_A": 16.2, "surface_cell": {"a": 3.89, "b": 10.79, "gamma": 90.0}}}, "values": {"surface_energy_J_per_m2": 0.99, "work_function_eV": 3.0, "tensile_surface_stress_averaged_over_directions_N_per_m": 0.7, "outer_atoms_move_out_from_slab_middle_A": {"Mg": -0.19}}, "ground_state": {"method": "r²SCAN", "program": "dft", "energy_above_hull_meV_per_atom": 0, "magnetic_order": "none"}, "notes_on_the_results": {"notes": ["Another cut of this face gives 1.02 J/m², as the mean of its two sides.", "The remaining notes are on the crystal's structure and ground state.", "Learned potentials relaxed some other structures of this formula and put them higher, and DFT didn't calculate them, so one may still be lower."]}, "run_times": {"this_property": ["The learned potential PET-OMat, first guess at the structure, which DFT may not use (10 atoms): 8 s on 4 vCPUs (Intel Xeon).", "The learned potential PET-OMat, screening and relaxations of candidate slabs, 3 runs (at most 112 atoms): from 54 s (1 face) to 4.0 min (11 faces) on 16 vCPUs, summing to 5.8 min.", "r²SCAN relaxation in a fixed cell, 5 runs (cell with vacuum): from 47 s (20 atoms, 50 k-points, 4 steps) to 2.6 min (40 atoms, 30 k-points, 8 steps) on 16 vCPUs (AMD EPYC), summing to 7.4 min.", "r²SCAN single point, 9 runs: from 21 s (10 atoms, 1,008 k-points) to 84 s (40 atoms, 56 k-points, cell with vacuum) on 16 vCPUs (AMD EPYC), summing to 7.8 min.", "Together these used 5.6 vCPU-hours.", "These runs were for 5 cuts of its faces together."]}}